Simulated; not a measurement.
{"formula": "K2Np(PO4)2", "space_group": "P-3", "property": "relaxed structure and formation energy", "method": {"name": "r²SCAN+U (U = 1 eV on Np)", "program": "dft", "known_error": "On 18 oxides and halides of Np and Pu in our tests, each left out of the fit of its elements' energies, it missed measured formation enthalpies by 0.04 eV per atom on average, but, partly against estimated enthalpies, it put some halides 0.05 to 0.27 too low."}, "notes": ["A learned potential took the relaxation's first steps, and DFT finished it. No distortion of lower symmetry was looked for, except any that an order of spins or orbitals brings, so the crystal may be unstable against one.", "The values with spin–orbit coupling rest on a further run, with no atom moved and the spins started along c. All the others leave it out.", "The hull is built from a list of measured and predicted phases of these elements, in the same method. Most of those were relaxed by a learned potential and then loosely by DFT, which in a few left the potential's cell as it was.", "The energies of the metals with a U, and of O₂, F₂ and Cl₂, each have a shift that is fitted to measured formation enthalpies.", "A label such as O1 counts that element's sites, in the structure's order.", "The formation energy is relative to bcc K, Np's fitted energy, black P (measured enthalpies usually start from red P or else from white P, which lies higher) and O₂'s fitted energy.", "Our list of phases has no other structure of this formula, so none was compared.", "The moments on neptunium are the spins alone, without the orbital moment, which opposes the spin and is usually as large or larger. The real moments on neptunium, and their order, may be quite different, or they may vanish.", "Neptunium has no stable isotope, so this crystal is radioactive.", "The formation energy isn't corrected for spin–orbit coupling.", "In our tests on NpO₂ and PuO₂, the gap in r²SCAN+U was 0.9 to 1.4 eV too narrow (against the measured gaps in McCleskey et al., J. Appl. Phys. 113, 013515, 2013).", "r²SCAN+U can choose the wrong magnetic order, or give one to a crystal that really has none."], "caution": "Some of these results are doubtful; see the notes after them.", "values": {"formation_energy_eV_per_atom": -2.851, "energy_above_hull_meV_per_atom": 0, "band_gap_eV": 2.61, "gap_is_direct": false, "least_direct_gap_eV": 2.7, "density_g_per_cm3": 3.82, "volume_Å3_per_atom": 16.91, "magnetic_order": "ferromagnetic", "kind_of_order_is_decided_in_this_method": false, "net_moment_μB_per_formula_unit": 3.0, "band_gap_with_spin_orbit_eV": 2.58, "dimensions_of_bonding": 3, "is_polar": false, "nearest_neighbours_Å": {"P–O": 1.51, "Np–O": 2.25, "K–O": 2.62}, "neighbours": {"K": "7 O (1 at 2.62, 3 at 2.81 and 3 at 3.01 Å)", "Np": "6 O at 2.25 Å [NpO₆ octahedron]", "P": "4 O (1 at 1.51 and 3 at 1.55 Å)", "O1": "1 P at 1.51 Å and 4 K (1 at 2.62 and 3 at 3.01 Å)", "O2": "1 P at 1.55 Å, 1 Np at 2.25 Å and 1 K at 2.81 Å"}, "shortest_distances_of_other_pairs_Å": {"K–P": 3.33}, "lowest_mixture_of_other_formulas": [{"formula": "KNp2(PO4)3", "space_group": "R-3c", "share_of_atoms": 0.503, "formation_energy_eV_per_atom": -2.975, "structure_is_by_analogy": true}, {"formula": "K3Np(PO4)2", "space_group": "P2_1/m", "share_of_atoms": 0.196, "formation_energy_eV_per_atom": -2.825, "structure_is_by_analogy": true}, {"formula": "K4P2O7", "space_group": "C2", "share_of_atoms": 0.182, "formation_energy_eV_per_atom": -2.527, "structure_is_by_analogy": true}, {"formula": "K4NpO2(PO4)2", "space_group": "P4_2/nmc", "share_of_atoms": 0.119, "formation_energy_eV_per_atom": -2.676, "structure_is_by_analogy": true}], "energy_above_that_mixture_meV_per_atom": -23}, "structure": {"cell": {"a": 5.204, "c": 9.372}, "sites": [["K", "2d", "1/3", "2/3", 0.356], ["Np", "1a", 0, 0, 0], ["P", "2d", "1/3", "2/3", 0.7972], ["O", "2d", "1/3", "2/3", 0.6359], ["O", "6g", 0.0695, 0.3742, 0.8553]], "relaxed_in": "r²SCAN+U (U = 1 eV on Np)", "before_relaxation": {"source": "a guess, made by putting other elements into another crystal's structure, and relaxing or resizing it with learned potentials", "space_group": "P-3", "cell": {"a": 5.256, "c": 9.217}, "sites": [["K", "2d", "1/3", "2/3", 0.3525], ["Np", "1a", 0, 0, 0], ["P", "2d", "1/3", "2/3", 0.7968], ["O", "2d", "1/3", "2/3", 0.6333], ["O", "6g", 0.0778, 0.3742, 0.8555]]}}, "notes_on_the_results": {"notes": ["The lowest orders that were compared lie within 1 meV per magnetic atom of each other, so in this method the crystal would order only below about 10 K, if at all, unless other pairs of spins couple more strongly.", "Through its 6 O, Np shares corners with 6 P. Through its 4 O, P shares corners with 3 Np. That count leaves out K.", "The relaxed crystal is itself among the listed phases, one built by analogy with a form of K₂ZrP₂O₈.", "The magnetic order is undecided, since the lowest states are too close to rank with confidence.", "Occupations of the f shells' natural orbitals, out of 1 for each spin, with U = 1 eV on Np: Np, majority 1.00 × 3, 0.13, 0.12 × 2, 0.00 and minority 0.09 × 3, 0.03 × 2, 0.02, 0.00. These 5f orbitals are found without spin–orbit coupling, which would mix them, so the real states are combinations of them.", "The electrons with a U may settle in several states, and this is the lowest that a search found in this cell.", "The band gap is indirect, from L to A. Both edges of the gap belong to the majority spin. The least direct gap within one spin lies at L."]}, "run_times": {"relaxation_and_ground_state": ["The learned potential PET-OMat, first guess at the structure, which DFT may not use (13 atoms): 9 s on 4 vCPUs (Intel Xeon).", "r²SCAN+U single point, 11 runs (13 atoms): from 15 s (32 k-points, spin-polarised, light settings) to 6.5 min (48 k-points, spin-polarised) on 4 vCPUs (Intel Xeon), summing to 19 min.", "r²SCAN+U single point, 5 runs (spin-polarised): from 7 s (26 atoms, 36 k-points, light settings) to 41 s (26 atoms, 98 k-points) on 16 vCPUs, summing to 2.0 min.", "r²SCAN+U search for the lowest filling of the orbitals, 2 runs (13 atoms, 12 k-points, spin-polarised, light settings): 15 s to 3.5 min each on 4 vCPUs (Intel Xeon).", "r²SCAN+U relaxation (13 atoms, 48 k-points, spin-polarised, 8 steps): 35 s on 16 vCPUs (Intel Xeon).", "r²SCAN+U single point with band energies, 2 runs (13 atoms, 196 k-points, spin-polarised): 22 s (bands at 27 k-points) and 33 s (bands at 54 k-points) on 16 vCPUs (Intel Xeon).", "r²SCAN+U single point with band energies (13 atoms, 36 k-points, bands at 14 k-points, spin-polarised): 35 s on 4 vCPUs (Intel Xeon).", "r²SCAN+U+SOC single point with band energies (13 atoms, 36 k-points, bands at 14 k-points): 73 s on 16 vCPUs (Intel Xeon).", "Together these used 2.8 vCPU-hours."]}}